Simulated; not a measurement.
{"formula": "LiRaGaF6", "space_group": "P312", "property": "refractive index and optical absorption", "method": {"name": "r²SCAN by independent particles, moved to HSE06's gap, without excitons, local fields, phonons or spin–orbit coupling", "program": "dft", "known_error": "In our tests on 54 crystals with direct gaps over 1.2 eV, it missed the refractive index measured below the gap by 3% on average, while Abbe numbers were about a quarter too high, and absorption near the edge was often only half the measured."}, "notes": ["The onsets rest on HSE06's gap, which is too narrow in such halides, and leave out excitons, which lower a real edge and so take back part of that error. In our tests on five, that gap lay from 1.5 eV under the measured edge of absorption to 0.3 above it.", "The remaining notes are on the crystal's structure and ground state.", "Nearly all the compounds of Ra from which the hull is built are copies of like elements' compounds, so a missing competing phase is likelier than usual.", "The gap of a halide in r²SCAN is typically 25 to 35% too narrow, by our tests.", "With spin–orbit coupling a gap in r²SCAN is usually too narrow, so it needn't be nearer the real one than the gap without."], "caution": "Some of these results are doubtful; see the notes after them.", "structure": {"cell": {"a": 5.251, "c": 5.695}, "sites": [["Li", "1a", 0, 0, 0], ["Ra", "1d", "1/3", "2/3", 0.5], ["Ga", "1e", "2/3", "1/3", 0], ["F", "6l", 0.352, 0.0642, 0.8067]], "relaxed_in": "r²SCAN", "starting_structure": "a guess, made by putting other elements into another crystal's structure, with its cell estimated from like compounds, by learned potentials and a fit to DFT's volumes"}, "values": {"refractive_index_at_long_wavelengths": 1.45, "electronic_permittivity": 2.11, "refractive_index_at_589_nm": 1.46, "birefringence_at_long_wavelengths": 0.009, "birefringence_at_589_nm": 0.01, "abbe_number": 100, "onset_of_direct_absorption_at_1_per_μm_eV": 8.55, "onset_above_band_gap_eV": 0.35, "onset_of_direct_absorption_at_10_per_μm_eV": 9.14, "direct_absorption_at_589_nm_per_μm": 0, "efficiency_of_an_ideal_solar_cell_0.5_μm_thick_by_direct_absorption_percent": 0.0}, "ground_state": {"method": "r²SCAN", "program": "dft", "energy_above_hull_meV_per_atom": 23, "magnetic_order": "none"}, "notes_on_the_results": {"notes": ["Every transition is moved up by 1.34 eV, which makes the least direct gap 8.29 eV, as in HSE06. The band gap in HSE06 is 8.20 eV, and without phonons nothing is absorbed between the two.", "The transition across r²SCAN's least direct gap, at Γ, is allowed: its Kane energy 2|p|²/m is 1.06 eV, as a mean over polarisations (0.42 across c and 2.3 along c). That is summed over the 3 transitions within about 0.03 eV of the lowest.", "Some polarisation reaches 1 per μm at 8.31 eV, and at 8.62 eV all of them do, a spread of 0.31 eV. By axis, it is first reached at 8.62 eV across c and 8.31 eV along c.", "Up to 15 eV, the mean ε₂, smoothed by 0.1 eV, has peaks of 1.4 at 11.0 eV, 1.8 at 12.7 eV and 1.8 at 13.7 eV.", "Spin–orbit coupling, which is left out, narrows the least direct gap by 0.21 eV, and may move the onsets by as much."]}, "run_times": {"this_property": ["HSE06 single point with band energies (9 atoms, 4×4×4 k-mesh, bands at 1 k-point): 15 s on 16 vCPUs (Intel Xeon).", "r²SCAN single point with independent-particle optics, 2 runs (9 atoms, 150 k-points): 28 s (1 k-point for the optics, 27 empty bands) and 23 min (39 empty bands, k·p interpolation between the k-points) on 4 vCPUs (Intel Xeon).", "Together these used 98 vCPU-minutes."]}}